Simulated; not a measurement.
{"formula": "Sm2Rh3Ge", "space_group": "R-3m", "property": "orbital make-up of the electronic states", "method": {"name": "r²SCAN, with Löwdin's projections of the states", "program": "our DFT code", "known_error": "In our tests on 61 crystals, our DFT code and VASP agreed within 0.05 eV on a centre and 1 point on a share nine times in ten, but another choice of orbitals often changes a share by 10 to 60% of itself, and typically moves a centre by 0.1 eV, or by 0.3 for an early metal's d and 0.7 for a metal's p."}, "notes": ["Our DFT code projects the states on free atoms' orbitals, made orthogonal by Löwdin's method, and our own script averages over energy, so counts and shares are approximate.", "A shell's centre is the mean energy of the middle 80% of its filled states, over all its element's atoms, and its marks are the means around their 10% and 90% points. Its count includes its share of the bonds, so a formally empty shell has one too.", "Energies are from the Fermi level, and states are counted down to −12 eV, or −17 for Sm 5d, Ge 4s and Ge 4p. A shell may have gaps between its marks, so its centre is a mean and needn't be a level. Weight in a distant band can pull a mark far out, and the centre too.", "Densities of states are of both spins, and are converged to about 5%, except beside narrow peaks and in dips. Those at the Fermi level are averaged over about 0.1 eV, so beside a steep edge they take in its tail.", "The rest of the states lies in shells that aren't named, such as most elements' outer s, or in no orbital, as between the atoms. Most metals' empty p shells aren't projected on, so their neighbours' counts and shares take in part of that weight.", "The d shell of Sm is wide enough to take in part of the neighbours' states, so its weight in the filled states and at the Fermi level can be too high.", "The remaining notes are on the crystal's structure and ground state.", "Sm is calculated as trivalent, with its 4f electrons held in the core, so their moment and levels are left out. Its PAW file is pslibrary's, regenerated with an added f projector that was set by agreement with VASP."], "values": {"filled_shells": {"Sm 5d": {"electrons_per_atom": 2.1, "centre_eV": -2.72, "lower_mark_eV": -5.1, "upper_mark_eV": -0.6}, "Rh 4d": {"electrons_per_atom": 8.4, "centre_eV": -2.56, "lower_mark_eV": -4.3, "upper_mark_eV": -1.0}, "Ge 4s": {"electrons_per_atom": 1.3, "centre_eV": -9.64, "lower_mark_eV": -10.1, "upper_mark_eV": -6.4}, "Ge 4p": {"electrons_per_atom": 2.8, "centre_eV": -3.7, "lower_mark_eV": -5.3, "upper_mark_eV": -0.9}}, "states_at_the_fermi_level_per_eV_per_atom": 0.52, "mean_states_per_eV_per_atom_in_ranges_from_the_fermi_level": {"−1.5 to 0 eV": 0.81, "−0.3 to 0 eV": 0.53, "0 to 0.3 eV": 0.48, "0 to 1.5 eV": 0.56}, "shares_at_the_fermi_level_percent": {"Rh 4d": 39, "Sm 5d": 29, "Ge 4p": 13, "Ge 4s": 1, "the rest": 18}, "states_at_the_fermi_level_per_eV_per_atom_of_its_element": {"Sm 5d": 0.45, "Rh 4d": 0.41, "Ge 4s": 0.046, "Ge 4p": 0.4}}, "structure": {"cell": {"a": 5.621, "c": 11.892}, "sites": [["Sm", "6c", 0, 0, 0.3712], ["Rh", "9d", 0.5, 0, 0.5], ["Ge", "3a", 0, 0, 0]], "relaxed_in": "r²SCAN", "starting_structure": "a calculated one from the Materials Project"}, "ground_state": {"method": "r²SCAN", "program": "our DFT code", "energy_above_hull_meV_per_atom": 0, "magnetic_order_without_4f_moments": "none"}, "notes_on_the_results": {"notes": ["Within 1.5 eV of the Fermi level the density of states, per eV and atom and averaged over about 0.1 eV, is highest (1.68) at −1.35 eV. Within 1.5 eV of the Fermi level it is lowest (0.36) at +0.35 eV."]}, "run_times": {"this_property": ["Our DFT code, r²SCAN single point with density of states (6 atoms, 8×8×8 k-mesh, 15×15×15 k-mesh for the density of states): 13 s on 16 vCPUs (AMD EPYC)."]}}